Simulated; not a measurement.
{"formula": "RbK2AsO4", "space_group": "I-42m", "property": "electric field gradients and quadrupole couplings", "method": {"name": "r²SCAN", "program": "dft", "known_error": "In our tests on 74 crystals, 83 quadrupole couplings of various elements lay typically 10% from the measured ones, and within 25% four times in five, though small ones can be far off."}, "notes": ["The gradients are for atoms at rest. Vzz is the tensor's principal value of largest size. A coupling is the size of eQVzz/h, for the isotope's tabulated quadrupole moment Q (Stone, IAEA, INDC(NDS)-0833, 2021).", "The remaining notes are on the crystal's structure and ground state.", "The gap in r²SCAN is typically 20 to 30% too narrow, by our tests."], "caution": "The crystal's structure or ground state is in some doubt; see the notes after the results.", "values": {"sites": {"Rb": {"Vzz_1e21_V_per_m2": -6.55, "asymmetry": 0.0, "isotope": "87Rb", "quadrupole_coupling_size_MHz": 21.1, "highest_NQR_line_MHz": 10.6}, "K": {"Vzz_1e21_V_per_m2": 4.89, "asymmetry": 0.0, "isotope": "39K", "quadrupole_coupling_size_MHz": 7.12, "highest_NQR_line_MHz": 3.56}, "As": {"Vzz_1e21_V_per_m2": 0.9, "asymmetry": 0.0, "Vzz_axis": "along c", "isotope": "75As", "quadrupole_coupling_size_MHz": 6.79, "highest_NQR_line_MHz": 3.4}, "O": {"Vzz_1e21_V_per_m2": 12.1, "asymmetry": 0.18, "isotope": "17O", "quadrupole_coupling_size_MHz": 7.49, "highest_NQR_line_MHz": 2.23}}}, "structure": {"cell": {"a": 6.432, "c": 7.44}, "sites": [["Rb", "2a", 0, 0, 0], ["K", "4d", 0, 0.5, 0.25], ["As", "2b", 0, 0, 0.5], ["O", "8i", 0.1542, 0.1542, 0.3708]], "relaxed_in": "r²SCAN", "starting_structure": "a calculated one, made by putting other elements into a structure from the Materials Project or the Crystallography Open Database and relaxing it with the learned potential PET-OMat"}, "ground_state": {"method": "r²SCAN", "program": "dft", "energy_above_hull_meV_per_atom": 36, "magnetic_order": "none"}, "notes_on_the_results": {"notes": ["By Löwdin's projections, As's p orbital along the axis of Vzz holds 0.70 electrons, and the two across it 0.69 each on average. These counts move charge from anions to cations, so they compare only between sites with like neighbours, and to about 0.03 electron. In our tests an imbalance of under 0.2 electron followed the gradient poorly.", "The remaining notes are on the crystal's structure and ground state.", "The crystal's relaxation moved far from the starting structure."]}, "run_times": {"this_property": ["r²SCAN single point with electric field gradients (8 atoms, 256 k-points): 12 s on 4 vCPUs (Intel Xeon).", "r²SCAN single point (8 atoms, 256 k-points): 15 s on 4 vCPUs (Intel Xeon).", "Together these used 1.8 vCPU-minutes."]}}